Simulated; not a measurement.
{"material": "amorphous La₀.₈Be₀.₂O₁.₄ on 4H-SiC", "family": "amorphous insulators on GaN and silicon carbide", "design": {"channel": "4H-SiC", "host": "La", "guest": "Be", "share": 0.2, "nitrogen": 0}, "what": "one periodic stack of amorphous La₀.₈Be₀.₂O₁.₄ and 4H-SiC(0001), with two interfaces", "formula": "Be8La32C120H24O68Si120", "method": "Quenched from the melt with the learned potential PET-MAD, and partly relaxed in r²SCAN with the channel's inner planes held. The barriers use this stack's line-up, HSE06 edges for the channel, and dielectric-dependent PBE0 edges for the vibrating glass. The channel is two mirrored halves, whose backs are capped with hydrogen and face each other across a gap.", "check_against_measurements": {"summary": "Barriers for holes were compared with 18 photoemission values from three groups, mostly of simple oxides on GaN. A change of insulator within one group's values was 0.63 eV off, against 1.03 eV for predicting no change, but among the metal oxides alone it was hardly better than predicting no change. Barriers for electrons failed the same check (1.6 eV off, no better than no change), and oxynitrides, the interface's own dipole and the other properties are unchecked.", "properties": {"barrier for holes": {"bar": "missed, with an error in a change of 0.63 eV, where 0.5 was allowed and predicting no change gives 1.03", "least_change_taken_as_resolved": "0.65 eV"}}, "failed": {"barrier for electrons": "an error in a change of 1.63 eV, against a bar of 0.50 and 1.60 for predicting no change"}}, "known_limit": "Against 12 measured cases on GaN and SiC, ten of this method's conduction edges were within about 0.8 eV, as often high as low. MgO's was about 3 eV too low, and that of an oxide of Al and Ti 1.5 eV too high. So a change in the barrier for electrons between insulators was no better than predicting none.", "caveats": ["By our own rule, a cell is partly crystallised if its cations' strongest Bragg peak is over half a perfect crystal's. Glassy ones have 0.15 to 0.4 of it, and some lie between.", "The hybrid's gaps of these glasses can miss those of real films by about 2 eV either way. Silica's is 9.9 eV against a measured 8.9 (Afanas'ev and Stesmans, 2000), and MgO's barriers on GaN are 2.3 eV for holes and 0.1 for electrons, against a measured 1.2 and 2.8 (Supardan and colleagues, 2019)."], "quench_ps": 13.8, "partly_crystallised": false, "strongest_bragg_peak_of_the_cations": 0.273, "barriers_ev": {"electrons": 0.86, "holes": 1.239}, "r2scan_gap_at_one_k_point_ev": 1.798, "largest_force_left_ev_angstrom": 0.119, "structure_from_learned_potential": {"lattice_angstrom": [[9.228, 5.328, 0.0], [-9.228, 5.328, 0.0], [0.0, 0.0, 47.013]], "sites_fractional": [["Si", 0.0006, 0.5075, 0.5819], ["Si", 0.1672, 0.8342, 0.582], ["Si", 0.9974, 0.9983, 0.5814], ["Si", 0.1664, 0.3336, 0.5783], ["Si", 0.331, 0.6613, 0.5835], ["Si", 0.3305, 0.166, 0.5856], ["Si", 0.4994, 0.4984, 0.5845], ["Si", 0.6679, 0.831, 0.5821], ["Si", 0.5006, 0.9978, 0.5863], ["Si", 0.6662, 0.3321, 0.5852], ["Si", 0.8342, 0.6685, 0.5824], ["Si", 0.8353, 0.1692, 0.585], ["C", 0.1692, 0.6687, 0.5687], ["C", 0.3356, 0.0019, 0.5711], ["C", 0.1656, 0.1644, 0.5694], ["C", 0.3353, 0.4993, 0.5687], ["C", 0.4993, 0.8314, 0.5708], ["C", 0.4981, 0.3309, 0.571], ["C", 0.6658, 0.6638, 0.5694], ["C", 0.8325, 0.0021, 0.5692], ["C", 0.6665, 0.1652, 0.5712], ["C", 0.8304, 0.4999, 0.5695], ["C", 0.0003, 0.8335, 0.5683], ["C", 0.999, 0.3367, 0.5699], ["Si", 0.1673, 0.6672, 0.5291], ["Si", 0.3345, 0.001, 0.5302], ["Si", 0.1671, 0.1663, 0.5291], ["Si", 0.334, 0.5, 0.5289], ["Si", 0.4997, 0.8335, 0.5301], ["Si", 0.4997, 0.3326, 0.5304], ["Si", 0.6663, 0.6656, 0.5294], ["Si", 0.8327, 0.0006, 0.5294], ["Si", 0.6662, 0.166, 0.5305], ["Si", 0.8321, 0.4998, 0.5295], ["Si", 0.9999, 0.833, 0.5289], ["Si", 0.9994, 0.3337, 0.5292], ["C", 0.1667, 0.5, 0.5161], ["C", 0.3333, 0.8333, 0.5161], ["C", 0.1667, 1.0, 0.5161], ["C", 0.3333, 0.3333, 0.5161], ["C", 0.5, 0.6667, 0.5161], ["C", 0.5, 0.1667, 0.5161], ["C", 0.6667, 0.5, 0.5161], ["C", 0.8333, 0.8333, 0.5161], ["C", 0.6667, 1.0, 0.5161], ["C", 0.8333, 0.3333, 0.5161], ["C", 0.0, 0.6667, 0.5161], ["C", 0.0, 0.1667, 0.5161], ["Si", 0.1667, 0.5, 0.4758], ["Si", 0.3333, 0.8333, 0.4758], ["Si", 0.1667, 1.0, 0.4758], ["Si", 0.3333, 0.3333, 0.4758], ["Si", 0.5, 0.6667, 0.4758], ["Si", 0.5, 0.1667, 0.4758], ["Si", 0.6667, 0.5, 0.4758], ["Si", 0.8333, 0.8333, 0.4758], ["Si", 0.6667, 1.0, 0.4758], ["Si", 0.8333, 0.3333, 0.4758], ["Si", 0.0, 0.6667, 0.4758], ["Si", 0.0, 0.1667, 0.4758], ["C", 0.1667, 0.6667, 0.4624], ["C", 0.3333, 0.0, 0.4624], ["C", 0.1667, 0.1667, 0.4624], ["C", 0.3333, 0.5, 0.4624], ["C", 0.5, 0.8333, 0.4624], ["C", 0.5, 0.3333, 0.4624], ["C", 0.6667, 0.6667, 0.4624], ["C", 0.8333, 0.0, 0.4624], ["C", 0.6667, 0.1667, 0.4624], ["C", 0.8333, 0.5, 0.4624], ["C", 0.0, 0.8333, 0.4624], ["C", 0.0, 0.3333, 0.4624], ["Si", 0.1667, 0.6667, 0.4222], ["Si", 0.3333, 0.0, 0.4222], ["Si", 0.1667, 0.1667, 0.4222], ["Si", 0.3333, 0.5, 0.4222], ["Si", 0.5, 0.8333, 0.4222], ["Si", 0.5, 0.3333, 0.4222], ["Si", 0.6667, 0.6667, 0.4222], ["Si", 0.8333, 0.0, 0.4222], ["Si", 0.6667, 0.1667, 0.4222], ["Si", 0.8333, 0.5, 0.4222], ["Si", 0.0, 0.8333, 0.4222], ["Si", 0.0, 0.3333, 0.4222], ["C", 1.0, 0.5, 0.409], ["C", 0.1667, 0.8333, 0.409], ["C", 0.0, 0.0, 0.409], ["C", 0.1667, 0.3333, 0.409], ["C", 0.3333, 0.6667, 0.409], ["C", 0.3333, 0.1667, 0.409], ["C", 0.5, 0.5, 0.409], ["C", 0.6667, 0.8333, 0.409], ["C", 0.5, 1.0, 0.409], ["C", 0.6667, 0.3333, 0.409], ["C", 0.8333, 0.6667, 0.409], ["C", 0.8333, 0.1667, 0.409], ["Si", 1.0, 0.5, 0.3687], ["Si", 0.1667, 0.8333, 0.3687], ["Si", 0.0, 0.0, 0.3687], ["Si", 0.1667, 0.3333, 0.3687], ["Si", 0.3333, 0.6667, 0.3687], ["Si", 0.3333, 0.1667, 0.3687], ["Si", 0.5, 0.5, 0.3687], ["Si", 0.6667, 0.8333, 0.3687], ["Si", 0.5, 1.0, 0.3687], ["Si", 0.6667, 0.3333, 0.3687], ["Si", 0.8333, 0.6667, 0.3687], ["Si", 0.8333, 0.1667, 0.3687], ["C", 0.1667, 0.6667, 0.3553], ["C", 0.3333, 0.0, 0.3553], ["C", 0.1667, 0.1667, 0.3553], ["C", 0.3333, 0.5, 0.3553], ["C", 0.5, 0.8333, 0.3553], ["C", 0.5, 0.3333, 0.3553], ["C", 0.6667, 0.6667, 0.3553], ["C", 0.8333, 0.0, 0.3553], ["C", 0.6667, 0.1667, 0.3553], ["C", 0.8333, 0.5, 0.3553], ["C", 0.0, 0.8333, 0.3553], ["C", 0.0, 0.3333, 0.3553], ["H", 0.1667, 0.6667, 0.3325], ["H", 0.3333, 0.0, 0.3325], ["H", 0.1667, 0.1667, 0.3325], ["H", 0.3333, 0.5, 0.3325], ["H", 0.5, 0.8333, 0.3325], ["H", 0.5, 0.3333, 0.3325], ["H", 0.6667, 0.6667, 0.3325], ["H", 0.8333, 0.0, 0.3325], ["H", 0.6667, 0.1667, 0.3325], ["H", 0.8333, 0.5, 0.3325], ["H", 0.0, 0.8333, 0.3325], ["H", 0.0, 0.3333, 0.3325], ["Si", 0.999, 0.5016, 0.9973], ["Si", 0.1723, 0.8388, 0.9997], ["Si", 0.0019, 0.9988, 0.9981], ["Si", 0.1682, 0.3393, 0.9992], ["Si", 0.3324, 0.6682, 0.0004], ["Si", 0.3348, 0.1707, 0.9978], ["Si", 0.4992, 0.5078, 0.0005], ["Si", 0.6726, 0.8353, 0.0059], ["Si", 0.5029, 0.0042, 0.0004], ["Si", 0.6683, 0.3356, 0.9987], ["Si", 0.8311, 0.6663, 0.9997], ["Si", 0.8341, 0.1647, 0.9994], ["C", 0.1658, 0.6678, 0.0126], ["C", 0.337, 0.0056, 0.0132], ["C", 0.1672, 0.1689, 0.0118], ["C", 0.3324, 0.5032, 0.0141], ["C", 0.501, 0.8354, 0.0138], ["C", 0.5007, 0.3375, 0.012], ["C", 0.6682, 0.6664, 0.0152], ["C", 0.84, 0.0035, 0.0142], ["C", 0.669, 0.1691, 0.0132], ["C", 0.8344, 0.5012, 0.0126], ["C", 0.0011, 0.8335, 0.0127], ["C", 0.9993, 0.3355, 0.0123], ["Si", 0.1657, 0.6662, 0.0531], ["Si", 0.334, 0.0015, 0.0533], ["Si", 0.1668, 0.1669, 0.0527], ["Si", 0.3327, 0.5001, 0.0538], ["Si", 0.5001, 0.8336, 0.0541], ["Si", 0.4999, 0.3337, 0.0528], ["Si", 0.6671, 0.6663, 0.0546], ["Si", 0.8351, 0.0008, 0.0541], ["Si", 0.6672, 0.1676, 0.0533], ["Si", 0.8339, 0.5001, 0.053], ["Si", 0.0003, 0.8334, 0.053], ["Si", 0.9997, 0.3341, 0.0528], ["C", 0.1667, 0.5, 0.0668], ["C", 0.3333, 0.8333, 0.0668], ["C", 0.1667, 1.0, 0.0668], ["C", 0.3333, 0.3333, 0.0668], ["C", 0.5, 0.6667, 0.0668], ["C", 0.5, 0.1667, 0.0668], ["C", 0.6667, 0.5, 0.0668], ["C", 0.8333, 0.8333, 0.0668], ["C", 0.6667, 1.0, 0.0668], ["C", 0.8333, 0.3333, 0.0668], ["C", 0.0, 0.6667, 0.0668], ["C", 0.0, 0.1667, 0.0668], ["Si", 0.1667, 0.5, 0.1071], ["Si", 0.3333, 0.8333, 0.1071], ["Si", 0.1667, 1.0, 0.1071], ["Si", 0.3333, 0.3333, 0.1071], ["Si", 0.5, 0.6667, 0.1071], ["Si", 0.5, 0.1667, 0.1071], ["Si", 0.6667, 0.5, 0.1071], ["Si", 0.8333, 0.8333, 0.1071], ["Si", 0.6667, 1.0, 0.1071], ["Si", 0.8333, 0.3333, 0.1071], ["Si", 0.0, 0.6667, 0.1071], ["Si", 0.0, 0.1667, 0.1071], ["C", 0.1667, 0.6667, 0.1205], ["C", 0.3333, 0.0, 0.1205], ["C", 0.1667, 0.1667, 0.1205], ["C", 0.3333, 0.5, 0.1205], ["C", 0.5, 0.8333, 0.1205], ["C", 0.5, 0.3333, 0.1205], ["C", 0.6667, 0.6667, 0.1205], ["C", 0.8333, 0.0, 0.1205], ["C", 0.6667, 0.1667, 0.1205], ["C", 0.8333, 0.5, 0.1205], ["C", 0.0, 0.8333, 0.1205], ["C", 0.0, 0.3333, 0.1205], ["Si", 0.1667, 0.6667, 0.1607], ["Si", 0.3333, 0.0, 0.1607], ["Si", 0.1667, 0.1667, 0.1607], ["Si", 0.3333, 0.5, 0.1607], ["Si", 0.5, 0.8333, 0.1607], ["Si", 0.5, 0.3333, 0.1607], ["Si", 0.6667, 0.6667, 0.1607], ["Si", 0.8333, 0.0, 0.1607], ["Si", 0.6667, 0.1667, 0.1607], ["Si", 0.8333, 0.5, 0.1607], ["Si", 0.0, 0.8333, 0.1607], ["Si", 0.0, 0.3333, 0.1607], ["C", 1.0, 0.5, 0.1739], ["C", 0.1667, 0.8333, 0.1739], ["C", 0.0, 0.0, 0.1739], ["C", 0.1667, 0.3333, 0.1739], ["C", 0.3333, 0.6667, 0.1739], ["C", 0.3333, 0.1667, 0.1739], ["C", 0.5, 0.5, 0.1739], ["C", 0.6667, 0.8333, 0.1739], ["C", 0.5, 1.0, 0.1739], ["C", 0.6667, 0.3333, 0.1739], ["C", 0.8333, 0.6667, 0.1739], ["C", 0.8333, 0.1667, 0.1739], ["Si", 1.0, 0.5, 0.2142], ["Si", 0.1667, 0.8333, 0.2142], ["Si", 0.0, 0.0, 0.2142], ["Si", 0.1667, 0.3333, 0.2142], ["Si", 0.3333, 0.6667, 0.2142], ["Si", 0.3333, 0.1667, 0.2142], ["Si", 0.5, 0.5, 0.2142], ["Si", 0.6667, 0.8333, 0.2142], ["Si", 0.5, 1.0, 0.2142], ["Si", 0.6667, 0.3333, 0.2142], ["Si", 0.8333, 0.6667, 0.2142], ["Si", 0.8333, 0.1667, 0.2142], ["C", 0.1667, 0.6667, 0.2276], ["C", 0.3333, 0.0, 0.2276], ["C", 0.1667, 0.1667, 0.2276], ["C", 0.3333, 0.5, 0.2276], ["C", 0.5, 0.8333, 0.2276], ["C", 0.5, 0.3333, 0.2276], ["C", 0.6667, 0.6667, 0.2276], ["C", 0.8333, 0.0, 0.2276], ["C", 0.6667, 0.1667, 0.2276], ["C", 0.8333, 0.5, 0.2276], ["C", 0.0, 0.8333, 0.2276], ["C", 0.0, 0.3333, 0.2276], ["H", 0.1667, 0.6667, 0.2504], ["H", 0.3333, 0.0, 0.2504], ["H", 0.1667, 0.1667, 0.2504], ["H", 0.3333, 0.5, 0.2504], ["H", 0.5, 0.8333, 0.2504], ["H", 0.5, 0.3333, 0.2504], ["H", 0.6667, 0.6667, 0.2504], ["H", 0.8333, 0.0, 0.2504], ["H", 0.6667, 0.1667, 0.2504], ["H", 0.8333, 0.5, 0.2504], ["H", 0.0, 0.8333, 0.2504], ["H", 0.0, 0.3333, 0.2504], ["O", 0.635, 0.1925, 0.8186], ["O", 0.2113, 0.767, 0.9113], ["La", 0.5016, 0.2137, 0.6585], ["O", 0.5521, 0.6759, 0.9092], ["La", 0.9793, 0.0979, 0.7186], ["O", 0.8135, 0.6283, 0.9044], ["La", 0.2687, 0.7756, 0.8634], ["O", 0.0312, 0.6906, 0.6613], ["O", 0.787, 0.559, 0.8079], ["O", 0.2292, 0.5449, 0.8738], ["O", 0.8092, 0.0498, 0.8557], ["La", 0.5081, 0.7509, 0.7238], ["O", 0.8395, 0.3643, 0.8733], ["O", 0.3633, 0.0365, 0.8756], ["La", 0.1847, 0.5406, 0.9283], ["La", 0.7346, 0.4182, 0.7239], ["O", 0.9983, 0.5343, 0.6158], ["La", 0.0141, 0.3164, 0.8558], ["O", 0.4892, 0.4962, 0.6188], ["La", 0.2863, 0.7477, 0.6562], ["O", 0.8407, 0.8616, 0.6617], ["O", 0.9614, 0.4433, 0.7107], ["Be", 0.8241, 0.4955, 0.7825], ["O", 0.7159, 0.7313, 0.8548], ["O", 0.6897, 0.1755, 0.6755], ["O", 0.3115, 0.1637, 0.6204], ["La", 0.2408, 0.3602, 0.6431], ["O", 0.2414, 0.6584, 0.7121], ["O", 0.364, 0.3138, 0.9002], ["La", 0.7955, 0.2652, 0.9293], ["O", 0.3728, 0.6158, 0.7645], ["Be", 0.7734, 0.2296, 0.7957], ["La", 0.4452, 0.9676, 0.7954], ["La", 0.8804, 0.3956, 0.6566], ["O", 0.4988, 0.5822, 0.8135], ["O", 0.9981, 0.5022, 0.962], ["La", 0.5302, 0.3405, 0.8065], ["O", 0.1287, 0.1623, 0.68], ["La", 0.1451, 0.1878, 0.9306], ["O", 0.7089, 0.4479, 0.6763], ["La", 0.3587, 0.3662, 0.7224], ["O", 0.3724, 0.3716, 0.7758], ["La", 0.1162, 0.2129, 0.7896], ["O", 0.0387, 0.9786, 0.8989], ["O", 0.6697, 0.3329, 0.6195], ["Be", 0.1129, 0.525, 0.697], ["O", 0.5105, 0.9718, 0.746], ["O", 0.5001, 0.9886, 0.6211], ["O", 0.4145, 0.3857, 0.6724], ["La", 0.0013, 0.7825, 0.933], ["La", 0.6909, 0.9891, 0.6529], ["Be", 0.4746, 0.2783, 0.8856], ["O", 0.2079, 0.2804, 0.8383], ["O", 0.504, 0.5413, 0.9668], ["La", 0.6326, 0.6086, 0.6632], ["O", 0.0774, 0.7789, 0.8407], ["O", 0.3128, 0.0842, 0.8082], ["O", 0.1122, 0.3077, 0.7438], ["La", 0.7816, 0.8875, 0.8904], ["O", 0.1877, 0.8525, 0.9655], ["O", 0.9983, 0.9891, 0.9633], ["La", 0.1741, 0.0485, 0.8507], ["O", 0.6709, 0.335, 0.9642], ["O", 0.1046, 0.0122, 0.7464], ["O", 0.9854, 0.9858, 0.6159], ["La", 0.1227, 0.5483, 0.7551], ["O", 0.8119, 0.6608, 0.9653], ["La", 0.1013, 0.9521, 0.6567], ["O", 0.3175, 0.6351, 0.6173], ["O", 0.2235, 0.8091, 0.7706], ["O", 0.4684, 0.2306, 0.722], ["La", 0.3113, 0.9837, 0.7277], ["Be", 0.8412, 0.8452, 0.6278], ["La", 0.3815, 0.0276, 0.9293], ["O", 0.3342, 0.1713, 0.9628], ["O", 0.8266, 0.1424, 0.9653], ["Be", 0.0033, 0.679, 0.6287], ["O", 0.5816, 0.5737, 0.7171], ["Be", 0.4158, 0.5321, 0.7851], ["O", 0.1516, 0.8221, 0.6166], ["La", 0.0292, 0.8174, 0.787], ["O", 0.5717, 0.2496, 0.9075], ["O", 0.494, 0.8779, 0.8373], ["La", 0.5711, 0.823, 0.9469], ["La", 0.6048, 0.4791, 0.9318], ["O", 0.7168, 0.0596, 0.7842], ["O", 0.6909, 0.8267, 0.6164], ["O", 0.9519, 0.3078, 0.8056], ["La", 0.6249, 0.1269, 0.8643], ["O", 0.5136, 0.768, 0.6742], ["O", 0.5497, 0.3702, 0.8577], ["La", 0.8291, 0.5725, 0.857], ["O", 0.1428, 0.4794, 0.6681], ["O", 0.7358, 0.3351, 0.7734], ["Be", 0.6718, 0.0197, 0.753], ["O", 0.3414, 0.6803, 0.9657], ["O", 0.8504, 0.1819, 0.6195], ["La", 0.4376, 0.5243, 0.8618], ["O", 0.1765, 0.358, 0.9648], ["O", 0.5081, 0.9968, 0.9656], ["O", 0.7415, 0.9609, 0.7324], ["O", 0.6426, 0.0066, 0.9109], ["O", 0.3144, 0.9744, 0.6785], ["O", 0.9724, 0.978, 0.8105], ["La", 0.7128, 0.8709, 0.8172], ["O", 0.8535, 0.6927, 0.6177], ["O", 0.924, 0.5989, 0.7593], ["O", 0.0239, 0.3001, 0.9106]]}, "structure_after_r2scan": {"lattice_angstrom": [[9.228, 5.328, 0.0], [-9.228, 5.328, 0.0], [0.0, 0.0, 47.013]], "sites_fractional": [["Si", 0.9998, 0.5077, 0.5818], ["Si", 0.1665, 0.833, 0.582], ["Si", 0.9949, 0.9961, 0.5815], ["Si", 0.165, 0.3333, 0.5736], ["Si", 0.3289, 0.66, 0.5832], ["Si", 0.332, 0.1653, 0.5856], ["Si", 0.5003, 0.4967, 0.5843], ["Si", 0.6667, 0.8293, 0.5822], ["Si", 0.4999, 0.996, 0.5863], ["Si", 0.6655, 0.3305, 0.5854], ["Si", 0.8336, 0.6677, 0.5825], ["Si", 0.8335, 0.1663, 0.5852], ["C", 0.1682, 0.6677, 0.5685], ["C", 0.3349, 0.0009, 0.5712], ["C", 0.1649, 0.1646, 0.5699], ["C", 0.3347, 0.4977, 0.5686], ["C", 0.4982, 0.8295, 0.5709], ["C", 0.4983, 0.3299, 0.5709], ["C", 0.6651, 0.6629, 0.5694], ["C", 0.8314, 0.0006, 0.5692], ["C", 0.6661, 0.1641, 0.5713], ["C", 0.8296, 0.4987, 0.5696], ["C", 0.0001, 0.8331, 0.5683], ["C", 0.9981, 0.3358, 0.5701], ["Si", 0.1672, 0.6676, 0.5291], ["Si", 0.3349, 0.0009, 0.5304], ["Si", 0.1669, 0.1655, 0.5286], ["Si", 0.3347, 0.5005, 0.5284], ["Si", 0.4995, 0.8333, 0.5302], ["Si", 0.5002, 0.3323, 0.5305], ["Si", 0.6665, 0.6653, 0.5295], ["Si", 0.8319, 0.9998, 0.5295], ["Si", 0.6658, 0.1653, 0.5307], ["Si", 0.8319, 0.5, 0.5297], ["Si", 0.9994, 0.8326, 0.529], ["Si", 0.9983, 0.3337, 0.5287], ["C", 0.1667, 0.5, 0.5161], ["C", 0.3333, 0.8333, 0.5161], ["C", 0.1667, 1.0, 0.5161], ["C", 0.3333, 0.3333, 0.5161], ["C", 0.5, 0.6667, 0.5161], ["C", 0.5, 0.1667, 0.5161], ["C", 0.6667, 0.5, 0.5161], ["C", 0.8333, 0.8333, 0.5161], ["C", 0.6667, 1.0, 0.5161], ["C", 0.8333, 0.3333, 0.5161], ["C", 0.0, 0.6667, 0.5161], ["C", 0.0, 0.1667, 0.5161], ["Si", 0.1667, 0.5, 0.4758], ["Si", 0.3333, 0.8333, 0.4758], ["Si", 0.1667, 1.0, 0.4758], ["Si", 0.3333, 0.3333, 0.4758], ["Si", 0.5, 0.6667, 0.4758], ["Si", 0.5, 0.1667, 0.4758], ["Si", 0.6667, 0.5, 0.4758], ["Si", 0.8333, 0.8333, 0.4758], ["Si", 0.6667, 1.0, 0.4758], ["Si", 0.8333, 0.3333, 0.4758], ["Si", 0.0, 0.6667, 0.4758], ["Si", 0.0, 0.1667, 0.4758], ["C", 0.1667, 0.6667, 0.4624], ["C", 0.3333, 0.0, 0.4624], ["C", 0.1667, 0.1667, 0.4624], ["C", 0.3333, 0.5, 0.4624], ["C", 0.5, 0.8333, 0.4624], ["C", 0.5, 0.3333, 0.4624], ["C", 0.6667, 0.6667, 0.4624], ["C", 0.8333, 0.0, 0.4624], ["C", 0.6667, 0.1667, 0.4624], ["C", 0.8333, 0.5, 0.4624], ["C", 0.0, 0.8333, 0.4624], ["C", 0.0, 0.3333, 0.4624], ["Si", 0.1667, 0.6667, 0.4222], ["Si", 0.3333, 0.0, 0.4222], ["Si", 0.1667, 0.1667, 0.4222], ["Si", 0.3333, 0.5, 0.4222], ["Si", 0.5, 0.8333, 0.4222], ["Si", 0.5, 0.3333, 0.4222], ["Si", 0.6667, 0.6667, 0.4222], ["Si", 0.8333, 0.0, 0.4222], ["Si", 0.6667, 0.1667, 0.4222], ["Si", 0.8333, 0.5, 0.4222], ["Si", 0.0, 0.8333, 0.4222], ["Si", 0.0, 0.3333, 0.4222], ["C", 1.0, 0.5, 0.409], ["C", 0.1667, 0.8333, 0.409], ["C", 0.0, 0.0, 0.409], ["C", 0.1667, 0.3333, 0.409], ["C", 0.3333, 0.6667, 0.409], ["C", 0.3333, 0.1667, 0.409], ["C", 0.5, 0.5, 0.409], ["C", 0.6667, 0.8333, 0.409], ["C", 0.5, 1.0, 0.409], ["C", 0.6667, 0.3333, 0.409], ["C", 0.8333, 0.6667, 0.409], ["C", 0.8333, 0.1667, 0.409], ["Si", 1.0, 0.5, 0.3687], ["Si", 0.1667, 0.8333, 0.3687], ["Si", 0.0, 0.0, 0.3687], ["Si", 0.1667, 0.3333, 0.3687], ["Si", 0.3333, 0.6667, 0.3687], ["Si", 0.3333, 0.1667, 0.3687], ["Si", 0.5, 0.5, 0.3687], ["Si", 0.6667, 0.8333, 0.3687], ["Si", 0.5, 1.0, 0.3687], ["Si", 0.6667, 0.3333, 0.3687], ["Si", 0.8333, 0.6667, 0.3687], ["Si", 0.8333, 0.1667, 0.3687], ["C", 0.1667, 0.6667, 0.3553], ["C", 0.3333, 0.0, 0.3553], ["C", 0.1667, 0.1667, 0.3553], ["C", 0.3333, 0.5, 0.3553], ["C", 0.5, 0.8333, 0.3553], ["C", 0.5, 0.3333, 0.3553], ["C", 0.6667, 0.6667, 0.3553], ["C", 0.8333, 0.0, 0.3553], ["C", 0.6667, 0.1667, 0.3553], ["C", 0.8333, 0.5, 0.3553], ["C", 0.0, 0.8333, 0.3553], ["C", 0.0, 0.3333, 0.3553], ["H", 0.1667, 0.6667, 0.3325], ["H", 0.3333, 0.0, 0.3325], ["H", 0.1667, 0.1667, 0.3325], ["H", 0.3333, 0.5, 0.3325], ["H", 0.5, 0.8333, 0.3325], ["H", 0.5, 0.3333, 0.3325], ["H", 0.6667, 0.6667, 0.3325], ["H", 0.8333, 0.0, 0.3325], ["H", 0.6667, 0.1667, 0.3325], ["H", 0.8333, 0.5, 0.3325], ["H", 0.0, 0.8333, 0.3325], ["H", 0.0, 0.3333, 0.3325], ["Si", 0.9993, 0.501, 0.9967], ["Si", 0.1711, 0.8375, 0.9996], ["Si", 0.9997, 0.9944, 0.9983], ["Si", 0.1674, 0.3364, 0.9989], ["Si", 0.3303, 0.6651, 0.0003], ["Si", 0.3343, 0.169, 0.9976], ["Si", 0.4967, 0.5049, 0.0007], ["Si", 0.6697, 0.834, 0.0114], ["Si", 0.5034, 0.0042, 0.0006], ["Si", 0.6682, 0.3356, 0.9987], ["Si", 0.8308, 0.6652, 0.9998], ["Si", 0.8329, 0.1649, 0.9993], ["C", 0.1655, 0.667, 0.0125], ["C", 0.3366, 0.004, 0.0131], ["C", 0.1656, 0.1661, 0.0116], ["C", 0.3307, 0.5008, 0.0142], ["C", 0.5003, 0.8336, 0.014], ["C", 0.5002, 0.3363, 0.012], ["C", 0.6669, 0.666, 0.0152], ["C", 0.8372, 0.0012, 0.0139], ["C", 0.6687, 0.169, 0.0132], ["C", 0.8345, 0.5007, 0.0125], ["C", 0.0001, 0.8315, 0.013], ["C", 0.9992, 0.3343, 0.012], ["Si", 0.1652, 0.6654, 0.0528], ["Si", 0.334, 0.0017, 0.0531], ["Si", 0.1668, 0.1663, 0.0524], ["Si", 0.3317, 0.4991, 0.0536], ["Si", 0.4986, 0.8331, 0.0548], ["Si", 0.4993, 0.3331, 0.0526], ["Si", 0.6669, 0.6652, 0.0551], ["Si", 0.8357, 0.0015, 0.0546], ["Si", 0.6672, 0.1682, 0.0532], ["Si", 0.8345, 0.5, 0.0527], ["Si", 0.0006, 0.8328, 0.053], ["Si", 0.9996, 0.3343, 0.0525], ["C", 0.1667, 0.5, 0.0668], ["C", 0.3333, 0.8333, 0.0668], ["C", 0.1667, 1.0, 0.0668], ["C", 0.3333, 0.3333, 0.0668], ["C", 0.5, 0.6667, 0.0668], ["C", 0.5, 0.1667, 0.0668], ["C", 0.6667, 0.5, 0.0668], ["C", 0.8333, 0.8333, 0.0668], ["C", 0.6667, 1.0, 0.0668], ["C", 0.8333, 0.3333, 0.0668], ["C", 0.0, 0.6667, 0.0668], ["C", 0.0, 0.1667, 0.0668], ["Si", 0.1667, 0.5, 0.1071], ["Si", 0.3333, 0.8333, 0.1071], ["Si", 0.1667, 1.0, 0.1071], ["Si", 0.3333, 0.3333, 0.1071], ["Si", 0.5, 0.6667, 0.1071], ["Si", 0.5, 0.1667, 0.1071], ["Si", 0.6667, 0.5, 0.1071], ["Si", 0.8333, 0.8333, 0.1071], ["Si", 0.6667, 1.0, 0.1071], ["Si", 0.8333, 0.3333, 0.1071], ["Si", 0.0, 0.6667, 0.1071], ["Si", 0.0, 0.1667, 0.1071], ["C", 0.1667, 0.6667, 0.1205], ["C", 0.3333, 0.0, 0.1205], ["C", 0.1667, 0.1667, 0.1205], ["C", 0.3333, 0.5, 0.1205], ["C", 0.5, 0.8333, 0.1205], ["C", 0.5, 0.3333, 0.1205], ["C", 0.6667, 0.6667, 0.1205], ["C", 0.8333, 0.0, 0.1205], ["C", 0.6667, 0.1667, 0.1205], ["C", 0.8333, 0.5, 0.1205], ["C", 0.0, 0.8333, 0.1205], ["C", 0.0, 0.3333, 0.1205], ["Si", 0.1667, 0.6667, 0.1607], ["Si", 0.3333, 0.0, 0.1607], ["Si", 0.1667, 0.1667, 0.1607], ["Si", 0.3333, 0.5, 0.1607], ["Si", 0.5, 0.8333, 0.1607], ["Si", 0.5, 0.3333, 0.1607], ["Si", 0.6667, 0.6667, 0.1607], ["Si", 0.8333, 0.0, 0.1607], ["Si", 0.6667, 0.1667, 0.1607], ["Si", 0.8333, 0.5, 0.1607], ["Si", 0.0, 0.8333, 0.1607], ["Si", 0.0, 0.3333, 0.1607], ["C", 1.0, 0.5, 0.1739], ["C", 0.1667, 0.8333, 0.1739], ["C", 0.0, 0.0, 0.1739], ["C", 0.1667, 0.3333, 0.1739], ["C", 0.3333, 0.6667, 0.1739], ["C", 0.3333, 0.1667, 0.1739], ["C", 0.5, 0.5, 0.1739], ["C", 0.6667, 0.8333, 0.1739], ["C", 0.5, 1.0, 0.1739], ["C", 0.6667, 0.3333, 0.1739], ["C", 0.8333, 0.6667, 0.1739], ["C", 0.8333, 0.1667, 0.1739], ["Si", 1.0, 0.5, 0.2142], ["Si", 0.1667, 0.8333, 0.2142], ["Si", 0.0, 0.0, 0.2142], ["Si", 0.1667, 0.3333, 0.2142], ["Si", 0.3333, 0.6667, 0.2142], ["Si", 0.3333, 0.1667, 0.2142], ["Si", 0.5, 0.5, 0.2142], ["Si", 0.6667, 0.8333, 0.2142], ["Si", 0.5, 1.0, 0.2142], ["Si", 0.6667, 0.3333, 0.2142], ["Si", 0.8333, 0.6667, 0.2142], ["Si", 0.8333, 0.1667, 0.2142], ["C", 0.1667, 0.6667, 0.2276], ["C", 0.3333, 0.0, 0.2276], ["C", 0.1667, 0.1667, 0.2276], ["C", 0.3333, 0.5, 0.2276], ["C", 0.5, 0.8333, 0.2276], ["C", 0.5, 0.3333, 0.2276], ["C", 0.6667, 0.6667, 0.2276], ["C", 0.8333, 0.0, 0.2276], ["C", 0.6667, 0.1667, 0.2276], ["C", 0.8333, 0.5, 0.2276], ["C", 0.0, 0.8333, 0.2276], ["C", 0.0, 0.3333, 0.2276], ["H", 0.1667, 0.6667, 0.2504], ["H", 0.3333, 0.0, 0.2504], ["H", 0.1667, 0.1667, 0.2504], ["H", 0.3333, 0.5, 0.2504], ["H", 0.5, 0.8333, 0.2504], ["H", 0.5, 0.3333, 0.2504], ["H", 0.6667, 0.6667, 0.2504], ["H", 0.8333, 0.0, 0.2504], ["H", 0.6667, 0.1667, 0.2504], ["H", 0.8333, 0.5, 0.2504], ["H", 0.0, 0.8333, 0.2504], ["H", 0.0, 0.3333, 0.2504], ["O", 0.6289, 0.17, 0.819], ["O", 0.2066, 0.7523, 0.9114], ["La", 0.4972, 0.2068, 0.6597], ["O", 0.5177, 0.6595, 0.9113], ["La", 0.9718, 0.0688, 0.7183], ["O", 0.789, 0.614, 0.905], ["La", 0.2578, 0.7602, 0.8634], ["O", 0.0273, 0.686, 0.6613], ["O", 0.7738, 0.5302, 0.809], ["O", 0.2184, 0.53, 0.8721], ["O", 0.8026, 0.0287, 0.8567], ["La", 0.5007, 0.7364, 0.7232], ["O", 0.8293, 0.3458, 0.8749], ["O", 0.3584, 0.0419, 0.8767], ["La", 0.1997, 0.5327, 0.9277], ["La", 0.7254, 0.4103, 0.7241], ["O", 0.9972, 0.5323, 0.6158], ["La", 0.0046, 0.3005, 0.856], ["O", 0.487, 0.4933, 0.6185], ["La", 0.2822, 0.7391, 0.6557], ["O", 0.8408, 0.8614, 0.662], ["O", 0.9567, 0.4397, 0.7099], ["Be", 0.8124, 0.4701, 0.7831], ["O", 0.6939, 0.7055, 0.8552], ["O", 0.6868, 0.1715, 0.6751], ["O", 0.3096, 0.1624, 0.6202], ["La", 0.2413, 0.3545, 0.643], ["O", 0.2354, 0.6563, 0.7116], ["O", 0.35, 0.2924, 0.9007], ["La", 0.7938, 0.2618, 0.9294], ["O", 0.3604, 0.5792, 0.7612], ["Be", 0.7653, 0.2081, 0.7954], ["La", 0.4353, 0.9469, 0.7957], ["La", 0.8763, 0.3913, 0.6563], ["O", 0.4836, 0.5598, 0.8123], ["O", 0.0011, 0.5034, 0.9614], ["La", 0.5189, 0.3141, 0.807], ["O", 0.1317, 0.1539, 0.6806], ["La", 0.1298, 0.1685, 0.9311], ["O", 0.7034, 0.4413, 0.6763], ["La", 0.35, 0.3536, 0.723], ["O", 0.361, 0.3418, 0.7759], ["La", 0.1033, 0.1908, 0.7894], ["O", 0.0233, 0.955, 0.9002], ["O", 0.6671, 0.3302, 0.6197], ["Be", 0.1079, 0.5224, 0.6963], ["O", 0.5001, 0.9547, 0.7464], ["O", 0.4992, 0.9845, 0.6211], ["O", 0.408, 0.3877, 0.6725], ["La", 0.9918, 0.7571, 0.933], ["La", 0.6871, 0.9838, 0.6534], ["Be", 0.4514, 0.2407, 0.8853], ["O", 0.1949, 0.2612, 0.8383], ["O", 0.505, 0.5412, 0.9674], ["La", 0.6312, 0.6044, 0.6628], ["O", 0.0623, 0.7596, 0.8423], ["O", 0.2989, 0.0558, 0.8094], ["O", 0.0987, 0.2816, 0.7433], ["La", 0.7653, 0.8591, 0.891], ["O", 0.1825, 0.8518, 0.9654], ["O", 0.9872, 0.9777, 0.9638], ["La", 0.1558, 0.0293, 0.8517], ["O", 0.6712, 0.3344, 0.9641], ["O", 0.0966, 0.9845, 0.7467], ["O", 0.9837, 0.9847, 0.616], ["La", 0.1106, 0.5258, 0.7543], ["O", 0.8056, 0.6594, 0.9657], ["La", 0.1011, 0.9475, 0.656], ["O", 0.3112, 0.6253, 0.6166], ["O", 0.2157, 0.7788, 0.773], ["O", 0.4581, 0.2145, 0.7195], ["La", 0.3024, 0.9647, 0.7269], ["Be", 0.84, 0.8448, 0.6281], ["La", 0.3767, 0.0113, 0.9303], ["O", 0.3352, 0.1696, 0.9626], ["O", 0.8265, 0.1385, 0.9654], ["Be", 0.0015, 0.676, 0.6287], ["O", 0.5813, 0.5634, 0.7176], ["Be", 0.4045, 0.5039, 0.7838], ["O", 0.1508, 0.8183, 0.6165], ["La", 0.0234, 0.7951, 0.7883], ["O", 0.5642, 0.2335, 0.9085], ["O", 0.483, 0.8602, 0.8384], ["La", 0.5793, 0.8169, 0.9483], ["La", 0.5784, 0.4531, 0.9316], ["O", 0.7123, 0.0409, 0.7833], ["O", 0.6903, 0.8251, 0.6165], ["O", 0.9441, 0.2911, 0.8051], ["La", 0.6159, 0.1075, 0.8651], ["O", 0.5101, 0.7592, 0.6736], ["O", 0.535, 0.3461, 0.8581], ["La", 0.8102, 0.5483, 0.8578], ["O", 0.1392, 0.4723, 0.6678], ["O", 0.7226, 0.3115, 0.773], ["Be", 0.6634, 0.0072, 0.752], ["O", 0.3449, 0.6818, 0.9658], ["O", 0.8514, 0.1797, 0.6195], ["La", 0.4218, 0.5002, 0.8603], ["O", 0.1786, 0.3523, 0.9645], ["O", 0.5115, 0.9917, 0.9662], ["O", 0.7309, 0.9536, 0.7296], ["O", 0.6307, 0.986, 0.9121], ["O", 0.3118, 0.9639, 0.6775], ["O", 0.9604, 0.9565, 0.8105], ["La", 0.7046, 0.8554, 0.8179], ["O", 0.8528, 0.6918, 0.6179], ["O", 0.9133, 0.5776, 0.7606], ["O", 0.022, 0.2918, 0.9107]]}, "definitions": "The barrier for holes is the channel's valence edge less the insulator's, and that for electrons is the insulator's conduction edge less the channel's. By our own rule, the glass's valence edge passes over one filled level for every 20 anions, which in oxides usually puts it 0.2 to 0.7 eV under the highest, and with nitrogen can put it further. Its conduction edge passes over up to as many empty levels that are spread over fewer than ten atoms.", "run_times": ["r²SCAN and HSE06 on the channel's crystal (8 atoms): 8 s on 16 vCPUs (Intel Xeon).", "melt, quench and vibrations of the glass with PET-MAD, 6 runs (96 atoms): 1,559 to 2,398 s each on 4 vCPUs (AMD EPYC).", "r²SCAN relaxation of the glass in the DFT code, 6 runs (96 atoms): 263 to 1,312 s each on 16 vCPUs (Intel Xeon).", "levels of the glass in the DFT code, once with HSE06 and twice with dielectric-dependent PBE0, 6 runs (96 atoms): 370 to 572 s each on 16 vCPUs (Intel Xeon).", "melt and quench of the insulator on the channel with PET-MAD, 10 runs (276 atoms): 1,299 to 2,376 s each on 16 vCPUs (AMD EPYC).", "r²SCAN relaxation of the stack in the DFT code, 10 runs (372 atoms): 237 to 580 s each on 16 vCPUs (Intel Xeon)."]}